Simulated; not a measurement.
{"formula": "CsAu(SO4)2", "space_group": "P2_1/c", "property": "relaxed structure and formation energy", "method": {"name": "r²SCAN", "program": "dft", "known_error": "On oxides and halides in our tests, it missed measured formation enthalpies by 0.07 eV per atom and volumes by 1% on average. Its competing phases and elements may have used any of our builds. Put on one zero, their energies agreed within 0.13 meV per atom in nine of ten, but about one magnetic run in fifty ended in another state."}, "notes": ["A learned potential took the relaxation's first steps, and DFT finished it. No distortion of lower symmetry was looked for, except any that an order of spins or orbitals brings, so the crystal may be unstable against one.", "The values with spin–orbit coupling rest on a further run, with no atom moved. All the others leave it out.", "The hull is built from a list of measured and predicted phases of these elements, in the same method. Most of those were relaxed by a learned potential and then loosely by DFT, which in a few left the potential's cell as it was.", "In our tests the cohesive energies of 22 transition metals missed by 0.4 eV per atom on average, and a compound carries its elements' errors in proportion.", "A label such as S1 counts that element's sites, in the structure's order.", "The formation energy is relative to bcc Cs, fcc Au, orthorhombic S₈ and O₂ molecules.", "Our list of phases has no other structure of this formula, so none was compared.", "In our tests on compounds of Rh, Ir, Pd, Pt or Au with oxygen or a halogen, the gap in r²SCAN was typically 30 to 50% narrower than HSE06's, which may itself be too wide."], "structure": {"cell": {"a": 10.359, "b": 9.06, "c": 9.063, "beta": 111.15}, "sites": [["Cs", "4e", 0.2447, 0.1411, 0.3898], ["Au", "4e", 0.2892, 0.6451, 0.3672], ["S", "4e", 0.0988, 0.741, 0.5425], ["S", "4e", 0.4737, 0.5295, 0.6966], ["O", "4e", 0.041, 0.2383, 0.5658], ["O", "4e", 0.1185, 0.6404, 0.1715], ["O", "4e", 0.138, 0.597, 0.6096], ["O", "4e", 0.2019, 0.7057, 0.9653], ["O", "4e", 0.3701, 0.5059, 0.2514], ["O", "4e", 0.3884, 0.0971, 0.1327], ["O", "4e", 0.4551, 0.6472, 0.5677], ["O", "4e", 0.4597, 0.5975, 0.8339]], "relaxed_in": "r²SCAN", "before_relaxation": {"source": "a measured one from the Crystallography Open Database", "space_group": "P2_1/c", "cell": {"a": 10.297, "b": 8.934, "c": 9.01, "beta": 111.08}, "sites": [["Cs", "4e", 0.2441, 0.1439, 0.3887], ["Au", "4e", 0.2888, 0.6461, 0.3666], ["S", "4e", 0.097, 0.7447, 0.5402], ["S", "4e", 0.4739, 0.5317, 0.697], ["O", "4e", 0.0413, 0.2334, 0.5667], ["O", "4e", 0.1198, 0.6365, 0.171], ["O", "4e", 0.1335, 0.5986, 0.6018], ["O", "4e", 0.204, 0.7031, 0.9621], ["O", "4e", 0.3712, 0.5019, 0.2545], ["O", "4e", 0.3882, 0.0961, 0.1329], ["O", "4e", 0.4519, 0.6526, 0.5665], ["O", "4e", 0.4578, 0.5985, 0.836]]}}, "values": {"formation_energy_eV_per_atom": -1.336, "energy_above_hull_meV_per_atom": 0, "cohesive_energy_eV_per_atom": 4.06, "band_gap_eV": 2.19, "gap_is_direct": true, "least_direct_gap_eV": 2.19, "density_g_per_cm3": 4.37, "volume_Å3_per_atom": 16.53, "magnetic_order": "none", "formation_energy_with_spin_orbit_eV_per_atom": -1.343, "band_gap_with_spin_orbit_eV": 2.24, "least_direct_gap_with_spin_orbit_eV": 2.24, "dimensions_of_bonding": 3, "is_polar": false, "nearest_neighbours_Å": {"S–O": 1.43, "Au–O": 2.0, "Cs–O": 3.13}, "neighbours": {"Cs": "12 O at 3.13 to 3.92 Å [1 more O at 4.14 Å]", "Au": "4 O (3 at 2.00 and 1 at 2.01 Å) [AuO₄ square, angles 86 to 96°]", "S1 and S2": "4 O at 1.43 to 1.55 Å", "O1, O6 and O8": "1 S at 1.44 Å and 2 Cs at 3.13 to 3.27 Å", "O2, O4 and O7": "1 S at 1.54 to 1.55 Å, 1 Au at 2.00 Å (S–O–Au 119 to 121°) and 1 Cs at 3.28 to 3.60 Å", "O3": "1 S at 1.43 Å and 1 Cs at 3.21 Å", "O5": "1 S at 1.55 Å, 1 Au at 2.01 Å (S–O–Au 124°) and 2 Cs at 3.34 and 3.92 Å"}, "shortest_distances_of_other_pairs_Å": {"Cs–S": 3.75}, "lowest_mixture_of_other_formulas": [{"formula": "AuSO4", "space_group": "Pbca", "share_of_atoms": 0.5, "formation_energy_eV_per_atom": -0.924, "structure_is_from": "the Materials Project"}, {"formula": "Cs2S2O7", "space_group": "P-1", "share_of_atoms": 0.458, "formation_energy_eV_per_atom": -1.809, "structure_is_by_analogy": true}, {"formula": "O2", "space_group": "C2/m", "share_of_atoms": 0.042, "formation_energy_eV_per_atom": -0.028, "structure_is_from": "the Materials Project"}], "energy_above_that_mixture_meV_per_atom": -44}, "measured": ["Measured at an unlisted temperature: a = 10.297 Å, b = 8.934 Å, c = 9.010 Å and β = 111.08° (Wickleder and Esser, Zeitschrift für anorganische und allgemeine Chemie, 2002; COD 1510103). The relaxed volume is 2.6% larger. In the measured cell, the relaxed fractional coordinates put every atom within 0.07 Å of its measured place.", "Measured: volume 16.11 Å³/atom (diffraction)."], "notes_on_the_results": {"notes": ["Through its 4 O, Au shares corners with 4 S. Through its 4 O, each S shares corners with 2 Au. That count leaves out Cs.", "The relaxed crystal is itself among the listed phases, one from the Materials Project, and the Materials Project or the COD lists a sample in its space group.", "No moments survive from a start with parallel spins.", "The band gap is direct, at the zone-boundary point k = (0.5, 0, 0). Here k is in the reciprocal axes of the conventional cell."]}, "run_times": {"relaxation_and_ground_state": ["The learned potential PET-MAD, first guess at the structure, which DFT may not use (48 atoms): 26 s on 4 vCPUs (AMD EPYC).", "r²SCAN single point, 2 runs (48 atoms): 16 s (18 k-points, spin-polarised) and 24 s (48 k-points) on 16 vCPUs (AMD EPYC).", "r²SCAN single point (48 atoms, 12 k-points): 24 s on 4 vCPUs (AMD EPYC).", "r²SCAN relaxation (48 atoms, 18 k-points, 7 steps): 26 s on 16 vCPUs (AMD EPYC).", "r²SCAN single point with band energies, 2 runs (48 atoms, 18 k-points): 15 s (bands at 17 k-points) and 49 s (bands at 60 k-points) on 16 vCPUs (AMD EPYC).", "r²SCAN+SOC single point with band energies (48 atoms, 12 k-points, bands at 12 k-points): 39 s on 16 vCPUs (AMD EPYC).", "Together these used 48 vCPU-minutes."]}}